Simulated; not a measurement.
{"formula": "BiInO3", "space_group": "Pna2_1", "property": "refractive index and optical absorption", "method": {"name": "r²SCAN with spin–orbit coupling, by independent particles, with the shift that would give HSE06's gap without the coupling, and without excitons, local fields or phonons", "program": "dft", "known_error": "In our tests it missed 15 measured gaps of compounds of Tl, Pb or Bi by 0.4 eV on average, mostly too low, and eight refractive indices were 4% too high."}, "notes": ["Each transition is smeared by 0.1 eV, which limits how well an onset is placed.", "The remaining notes are on the crystal's structure and ground state.", "With spin–orbit coupling a gap in r²SCAN is usually too narrow, so it needn't be nearer the real one than the gap without."], "values": {"refractive_index_at_long_wavelengths": 2.31, "electronic_permittivity": 5.34, "refractive_index_at_589_nm": 2.42, "refractive_index_at_589_nm_by_polarisation": {"along a": 2.43, "along b": 2.46, "along c": 2.36}, "birefringence_at_long_wavelengths": 0.081, "birefringence_at_589_nm": 0.097, "abbe_number": 16, "onset_of_direct_absorption_at_1_per_μm_eV": 3.86, "onset_above_band_gap_eV": 0.09, "onset_of_direct_absorption_at_10_per_μm_eV": 3.94, "direct_absorption_at_589_nm_per_μm": 0, "efficiency_of_an_ideal_solar_cell_0.5_μm_thick_by_direct_absorption_percent": 0.1}, "structure": {"cell": {"a": 5.964, "b": 5.624, "c": 8.437}, "sites": [["Bi", "4a", 0.062, 0.0049, 0], ["In", "4a", 0.0023, 0.5024, 0.2208], ["O", "4a", 0.0457, 0.6109, 0.4619], ["O", "4a", 0.1671, 0.163, 0.2253], ["O", "4a", 0.2046, 0.1971, 0.6427]], "relaxed_in": "r²SCAN", "starting_structure": "a calculated one from the Materials Project"}, "ground_state": {"method": "r²SCAN", "program": "dft", "energy_above_hull_meV_per_atom": 29, "magnetic_order": "none"}, "notes_on_the_results": {"notes": ["Every transition is moved up by 0.72 eV, which without the coupling would make the least direct gap 4.30 eV, as in HSE06. The coupling narrows r²SCAN's least direct gap by 0.44 eV, to 3.14 eV, which the shift makes 3.86 eV. It narrows r²SCAN's band gap by 0.41 eV, and the same change turns the 4.18 eV in HSE06 into 3.77 eV.", "Up to 11 eV, the mean ε₂, smoothed, has peaks of 5.5 at 4.4 eV, 7.1 at 5.7 eV and 5.5 at 7.2 eV.", "Without the coupling, by the same functional and shift, absorption would reach 1 per μm at 4.30 eV, which is 0.12 eV above its band gap of 4.18 eV; the index at 589 nm would be 2.35; the Abbe number would be 20.1; a film's efficiency would be 0.0%.", "The remaining notes are on the crystal's structure and ground state.", "Without spin–orbit coupling, a wide gap in r²SCAN of an oxide of Bi is typically within about 10% of the measured edge of absorption."]}, "run_times": {"this_property": ["r²SCAN single point (20 atoms, 36 k-points): 13 s on 4 vCPUs (AMD EPYC).", "HSE06 single point with band energies (20 atoms, 24 k-points, bands at 7 k-points): 2.0 min on 16 vCPUs (AMD EPYC).", "r²SCAN+SOC single point with band energies (20 atoms, 36 k-points, with a search for the band edges): 8.3 min on 16 vCPUs (AMD EPYC).", "r²SCAN+SOC single point with independent-particle optics (20 atoms, 90 k-points, 720-point k-mesh for the optics, 122 empty bands): 34 min on 16 vCPUs (AMD EPYC).", "r²SCAN single point with independent-particle optics (20 atoms, 90 k-points, 720-point k-mesh for the optics, 61 empty bands): 2.4 min on 16 vCPUs (AMD EPYC).", "r²SCAN single point with independent-particle optics (20 atoms, 72 k-points, 61 empty bands): 15 min on 4 vCPUs (Intel Xeon).", "Together these used 13 vCPU-hours."]}}